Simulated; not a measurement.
{"material": "amorphous Ta₇₇Ge₁₃Bi₁₀ oxide", "family": "optical oxide films and glasses", "design": {"base": "Ta", "second": "Bi", "second_percent": 10, "third": "Ge", "third_percent": 13, "fourth": null, "fourth_percent": 0}, "nominal_atomic_percent": {"Bi": 3.0, "Ge": 3.9, "O": 70.01, "Ta": 23.09}, "method": "One cell of this glass, which learned potentials quenched from the melt and DFT then relaxed. One cell's values scatter about the glass's. Springs kept the hot anions from pairing. So fast a quench leaves more disorder than a real glass has, and the composition may really crystallise or unmix. VASP then calculated the cells in r²SCAN+rVV10 at one k-point, without spin. A cell counts as relaxed if no force is over 0.15 eV/Å. A learned potential proposes how the ions follow a strain or a field, and directions in which it slides are pinned. That can leave one cell's modulus a fifth too high. The moduli are Voigt's averages, an upper bound. Neighbours are counted within 1.32 times the cation's usual distance to its three nearest anions, and their means are over the cations. The mean bond length averages each kind of bond's median. The formation energy is from the elements' crystals and molecules, whose runs had their own cutoff and k-meshes, with no correction. The electrons' responses are plain r²SCAN's. The spectrum is of independent electrons on a finer mesh, with the empty bands raised by HSE06's shift. Tauc's line is fitted where α is 30,000 to 200,000 per cm, and no gap is given where it ends well below the cells' lowest transitions. The index is at 633 nm, from ε∞ in a finite field, with that spectrum's dispersion.", "check_against_measurements": {"summary": "Against measurements on dense films and bulk glasses of oxides and oxynitrides, this method's mean error, and its root-mean-square error in a change, were: density 1% low and 5% (45 cases); Young's modulus 18% low and 21% (29 cases); index 1% high and 3% (34 cases); dielectric constant κ 3% low and 37% (76 cases); Tauc gap 13% low and 23% (31 cases, and 1 with no value). Over amorphous materials of all sorts, they were 1% high and 2% for 50 bond lengths, and 1% high and 13% for 53 coordination numbers. No formation energy or thermal conductivity was compared.", "properties": {"density": {"bar": "met", "least_change_taken_as_resolved": "12%"}, "Young's modulus": {"bar": "missed, with an error in a change of 21% (23% among films), against a bar of 11% and 64% for predicting no change", "least_change_taken_as_resolved": "26%"}, "refractive index": {"bar": "missed, with an error in a change of 4.1% among films, against a bar of 3.5% and 19% for predicting no change", "least_change_taken_as_resolved": "7%"}, "dielectric constant κ": {"bar": "missed, with an error in a change of 37% (45% among films), against a bar of 15% and 90% for predicting no change", "least_change_taken_as_resolved": "57%"}, "Tauc gap": {"bar": "missed, with an error in a change of 23%, against a bar of 9% and 39% for predicting no change", "least_change_taken_as_resolved": "26%"}, "mean bond length": {"bar": "missed, with an error in a change of 2.7% among films, against a bar of 2% and 22% for predicting no change", "least_change_taken_as_resolved": "4%"}, "mean coordination number": {"bar": "missed, with an error in a change of 13% (15% among films), against a bar of 10% and 69% for predicting no change", "least_change_taken_as_resolved": "17%"}}}, "atoms_in_the_cell": {"Bi": 3, "Ge": 4, "O": 70, "Ta": 23}, "density_g_per_cm3": 7.579, "youngs_modulus_gpa": 101.223, "mean_coordination": 5.7, "mean_bond_length_angstrom": 1.993, "formation_energy_ev_per_atom": -2.752, "bulk_modulus_gpa": 84.303, "shear_modulus_gpa": 38.935, "failures": [], "structure_from_the_learned_potential": {"cubic_cell_side_angstrom": 11.093, "positions_angstrom": {"Bi": [[2.397, 2.968, 4.687], [10.639, 5.376, 4.522], [2.846, 5.47, 2.208]], "Ge": [[0.383, 2.997, 7.198], [10.609, 7.9, 1.653], [9.616, 2.557, 9.431], [0.342, 10.838, 6.123]], "O": [[3.512, 9.619, 9.714], [6.757, 3.726, 3.874], [4.344, 4.732, 8.681], [10.635, 1.627, 0.852], [9.128, 3.982, 5.366], [3.118, 8.085, 6.05], [2.679, 7.0, 9.699], [3.578, 9.424, 3.872], [11.086, 6.644, 6.308], [3.73, 0.564, 5.042], [9.838, 3.346, 2.767], [1.642, 3.512, 8.309], [7.743, 4.741, 1.657], [7.22, 10.889, 0.321], [8.162, 1.635, 9.487], [10.873, 1.34, 9.446], [3.315, 0.216, 2.287], [9.352, 9.036, 1.288], [5.369, 2.98, 0.584], [6.861, 8.732, 8.43], [0.704, 4.373, 0.859], [0.48, 7.483, 0.177], [2.365, 0.931, 9.604], [0.929, 10.713, 1.514], [9.342, 7.588, 4.637], [6.128, 10.658, 5.134], [7.364, 7.364, 2.491], [4.542, 10.231, 7.262], [2.744, 8.695, 1.275], [1.397, 10.242, 4.719], [5.291, 5.702, 0.973], [9.884, 3.237, 7.837], [9.598, 3.908, 10.519], [5.454, 7.637, 4.769], [3.506, 3.418, 2.436], [0.754, 3.966, 5.776], [5.795, 9.777, 2.402], [4.637, 0.888, 10.797], [10.251, 6.214, 1.903], [1.164, 1.832, 3.426], [6.776, 8.193, 0.243], [3.46, 5.784, 4.213], [4.138, 1.862, 7.767], [7.408, 6.078, 5.146], [0.485, 5.605, 9.447], [7.947, 0.222, 6.801], [1.321, 4.404, 3.321], [5.367, 1.454, 2.7], [10.587, 9.507, 6.981], [4.876, 4.515, 6.106], [0.655, 8.355, 2.911], [10.032, 11.062, 5.017], [6.035, 3.105, 9.414], [2.692, 5.816, 7.114], [3.136, 4.536, 10.73], [5.396, 6.936, 7.269], [8.012, 9.622, 3.513], [2.041, 1.948, 0.795], [8.015, 1.389, 3.731], [6.064, 0.235, 8.894], [0.689, 1.474, 6.396], [7.689, 2.159, 0.977], [7.754, 8.934, 6.002], [6.669, 2.602, 6.502], [0.887, 9.909, 10.191], [7.053, 4.914, 7.523], [8.816, 6.419, 10.856], [8.735, 7.019, 7.78], [6.436, 5.889, 9.961], [1.887, 10.475, 7.143]], "Ta": [[6.917, 6.693, 8.281], [10.543, 5.51, 11.007], [4.904, 10.948, 3.615], [6.541, 10.173, 7.303], [1.916, 9.798, 2.763], [5.296, 3.303, 7.575], [8.199, 11.019, 4.847], [6.658, 1.464, 10.597], [3.986, 0.223, 9.005], [7.258, 7.798, 4.394], [3.924, 1.868, 1.429], [7.439, 9.425, 1.451], [2.158, 8.549, 10.6], [3.123, 9.959, 5.861], [7.349, 4.225, 5.621], [2.342, 5.233, 8.842], [7.982, 3.039, 2.581], [7.197, 6.34, 0.816], [4.995, 4.516, 10.563], [4.1, 6.454, 5.845], [9.766, 7.899, 6.455], [0.442, 2.805, 1.978], [0.889, 0.633, 10.817]]}}, "structure_relaxed_by_dft": {"cubic_cell_side_angstrom": 11.075, "positions_angstrom": {"Bi": [[2.419, 2.987, 4.675], [10.632, 5.382, 4.463], [2.844, 5.476, 2.152]], "Ge": [[0.374, 3.011, 7.171], [10.578, 7.892, 1.672], [9.586, 2.572, 9.388], [0.365, 10.832, 6.127]], "O": [[3.518, 9.607, 9.738], [6.679, 3.728, 3.861], [4.332, 4.719, 8.677], [10.607, 1.604, 0.826], [9.089, 3.959, 5.26], [3.117, 8.071, 6.07], [2.682, 6.991, 9.699], [3.575, 9.425, 3.884], [0.032, 6.639, 6.276], [3.752, 0.583, 5.042], [9.826, 3.344, 2.737], [1.62, 3.509, 8.311], [7.715, 4.738, 1.669], [7.16, 10.891, 0.369], [8.142, 1.63, 9.463], [10.853, 1.358, 9.378], [3.331, 0.209, 2.288], [9.333, 9.038, 1.274], [5.385, 2.971, 0.6], [6.882, 8.693, 8.436], [0.691, 4.373, 0.838], [0.477, 7.472, 0.197], [2.345, 0.916, 9.562], [0.948, 10.667, 1.48], [9.32, 7.546, 4.624], [6.135, 10.629, 5.153], [7.365, 7.354, 2.493], [4.554, 10.202, 7.268], [2.751, 8.639, 1.308], [1.41, 10.225, 4.722], [5.252, 5.698, 0.985], [9.837, 3.262, 7.787], [9.55, 3.916, 10.486], [5.436, 7.617, 4.762], [3.524, 3.42, 2.429], [0.754, 3.981, 5.749], [5.788, 9.71, 2.453], [4.614, 0.919, 10.766], [10.204, 6.199, 1.905], [1.186, 1.818, 3.404], [6.738, 8.187, 0.247], [3.413, 5.792, 4.203], [4.134, 1.851, 7.757], [7.376, 6.083, 5.17], [0.475, 5.622, 9.419], [7.959, 0.23, 6.809], [1.322, 4.376, 3.269], [5.392, 1.443, 2.667], [10.577, 9.485, 6.955], [4.86, 4.514, 6.083], [0.634, 8.344, 2.944], [10.043, 0.01, 5.014], [6.023, 3.101, 9.402], [2.684, 5.805, 7.116], [3.119, 4.524, 10.739], [5.394, 6.908, 7.269], [8.028, 9.613, 3.521], [2.034, 1.94, 0.774], [7.991, 1.393, 3.739], [6.064, 0.22, 8.904], [0.722, 1.491, 6.38], [7.705, 2.176, 0.976], [7.764, 8.919, 6.014], [6.646, 2.581, 6.467], [0.869, 9.875, 10.134], [7.025, 4.875, 7.517], [8.777, 6.428, 10.822], [8.742, 6.952, 7.763], [6.42, 5.856, 9.959], [1.901, 10.46, 7.144]], "Ta": [[6.922, 6.669, 8.279], [10.509, 5.517, 10.979], [4.922, 10.945, 3.621], [6.553, 10.153, 7.321], [1.916, 9.778, 2.766], [5.295, 3.301, 7.559], [8.209, 11.006, 4.864], [6.652, 1.479, 10.594], [3.979, 0.218, 8.986], [7.247, 7.811, 4.396], [3.909, 1.86, 1.415], [7.423, 9.407, 1.469], [2.153, 8.531, 10.605], [3.14, 9.939, 5.855], [7.318, 4.223, 5.591], [2.332, 5.223, 8.843], [7.953, 3.039, 2.599], [7.163, 6.334, 0.818], [4.983, 4.496, 10.551], [4.093, 6.438, 5.836], [9.766, 7.866, 6.447], [0.443, 2.793, 1.96], [0.87, 0.621, 10.763]]}}, "run_times": ["melt and quench on the learned potential PET-MAD-S 1.6 (with VASP's single points, to correct its pressure), 6 runs (100 atoms): 6,900 to 13,966 s each on 4 vCPUs (AMD EPYC).", "r²SCAN+rVV10 relaxation in VASP, 6 runs (100 atoms): 484 to 2,415 s each on 16 vCPUs (AMD EPYC, Intel Xeon).", "r²SCAN response to a field in VASP, 4 runs (100 atoms): 1,227 to 3,247 s each on 16 vCPUs (AMD EPYC, Intel Xeon).", "r²SCAN response to a field in VASP (again, by damped steps, as the Born charges had missed their sum rule), 4 runs (100 atoms): 2,726 to 4,294 s each on 16 vCPUs (AMD EPYC, Intel Xeon).", "r²SCAN+rVV10 force constants in VASP, 4 runs (100 atoms): 1,037 to 1,305 s each on 16 vCPUs (AMD EPYC, Intel Xeon).", "r²SCAN+rVV10 elastic constants in VASP, 6 runs (100 atoms): 1,470 to 1,973 s each on 16 vCPUs (AMD EPYC, Intel Xeon).", "HSE06 levels in VASP, 4 runs (100 atoms): 223 to 503 s each on 16 vCPUs (AMD EPYC).", "r²SCAN optical spectrum in VASP, 4 runs (100 atoms): 553 to 1,325 s each on 16 vCPUs (AMD EPYC, Intel Xeon)."]}